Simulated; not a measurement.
{"formula": "Na4MnTeO6", "space_group": "C2", "property": "band gap", "method": {"name": "HSE06, without phonons or spin–orbit coupling, but for the values that name the coupling", "program": "dft", "known_error": "In our tests on eight chalcogenides of divalent manganese, HSE06 missed the measured gap by 0.3 eV on average, and was about 1 eV too narrow in the one oxide."}, "notes": ["Whether the gap is direct is judged in the zone of the magnetic cell, which is twice as large as the crystal's primitive cell and folds its bands.", "Excitations within a partly filled d shell can absorb light far below this gap.", "That is with the moments along c, and is only an estimate, since a magnet's band edges may be other states in the two methods.", "The remaining notes are on the crystal's structure and ground state.", "r²SCAN+U can choose the wrong magnetic order, or give one to a crystal that really has none."], "structure": {"cell": {"a": 5.565, "b": 9.571, "c": 5.675, "beta": 109.84}, "sites": [["Na", "2a", 0, 0, 0], ["Na", "2a", 0, 0.3207, 0], ["Na", "2a", 0, 0.6647, 0], ["Na", "2b", 0, 0.1614, 0.5], ["Mn", "2b", 0, 0.829, 0.5], ["Te", "2b", 0, 0.4943, 0.5], ["O", "4c", 0.2036, 0.6444, 0.711], ["O", "4c", 0.2184, 0.4867, 0.2954], ["O", "4c", 0.2274, 0.3534, 0.7123]], "relaxed_in": "r²SCAN+U (U = 1.7 eV on Mn)", "starting_structure": "a calculated one from the Open Quantum Materials Database"}, "values": {"band_gap_eV": 2.67, "gap_type": "indirect", "least_direct_gap_eV": 2.73, "band_gap_with_spin_orbit_eV": 2.67, "sizes_of_the_largest_moments_within_atomic_spheres_μB": {"Mn": 4.27}}, "ground_state": {"method": "r²SCAN+U", "program": "dft", "energy_above_hull_meV_per_atom": 9, "band_gap_eV": 1.72, "band_gap_with_spin_orbit_eV": 1.72, "magnetic_order": "antiferromagnetic"}, "notes_on_the_results": {"notes": ["Spin–orbit coupling doesn't change the gap in r²SCAN+U on this structure, and so is taken not to change HSE06's."]}, "run_times": {"this_property": ["HSE06 single point with band energies (24 atoms, 36 k-points, bands at 5 k-points, spin-polarised): 2.0 min on 16 vCPUs (Intel Xeon)."]}}